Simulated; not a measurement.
{"formula": "CaYIn2", "space_group": "P4/mmm", "property": "orbital make-up of the electronic states", "method": {"name": "r²SCAN, with Löwdin's projections of the states", "program": "our DFT code", "known_error": "In our tests on 61 crystals, our DFT code and VASP agreed within 0.05 eV on a centre and 1 point on a share nine times in ten, but another choice of orbitals often changes a share by 10 to 60% of itself, and typically moves a centre by 0.1 eV, or by 0.3 for an early metal's d and 0.7 for a metal's p."}, "notes": ["Our DFT code projects the states on free atoms' orbitals, made orthogonal by Löwdin's method, and our own script averages over energy, so counts and shares are approximate.", "A shell's centre is the mean energy of the middle 80% of its filled states, over all its element's atoms, and its marks are the means around their 10% and 90% points. Its count includes its share of the bonds, so a formally empty shell has one too.", "Energies are from the Fermi level, and states are counted down to −17 eV. A shell may have gaps between its marks, so its centre is a mean and needn't be a level. Weight in a distant band can pull a mark far out, and the centre too.", "Densities of states are of both spins, and are converged to about 5%, except beside narrow peaks and in dips. Those at the Fermi level are averaged over about 0.1 eV, so beside a steep edge they take in its tail.", "The rest of the states lies in shells that aren't named, such as most elements' outer s, or in no orbital, as between the atoms. Most metals' empty p shells aren't projected on, so their neighbours' counts and shares take in part of that weight.", "The empty d shell of Ca is projected on for the shares, and not for the counts.", "The d shells of Ca and Y are wide enough to take in part of the neighbours' states, so their weight in the filled states and at the Fermi level can be too high.", "These states are calculated without spin–orbit coupling, which would split In 5p."], "caution": "The crystal's structure or ground state is in some doubt; see the notes after the results.", "structure": {"cell": {"a": 3.765, "c": 7.705}, "sites": [["Ca", "1a", 0, 0, 0], ["Y", "1b", 0, 0, 0.5], ["In", "2h", 0.5, 0.5, 0.2557]], "relaxed_in": "r²SCAN", "starting_structure": "a calculated one from the Alexandria database"}, "values": {"filled_shells": {"Y 4d": {"electrons_per_atom": 2.1, "centre_eV": -1.98, "lower_mark_eV": -5.5, "upper_mark_eV": -0.2}, "In 5s": {"electrons_per_atom": 1.3, "centre_eV": -5.59, "lower_mark_eV": -7.0, "upper_mark_eV": -2.7}, "In 5p": {"electrons_per_atom": 2.5, "centre_eV": -1.89, "lower_mark_eV": -4.8, "upper_mark_eV": -0.5}}, "states_at_the_fermi_level_per_eV_per_atom": 0.47, "mean_states_per_eV_per_atom_in_ranges_from_the_fermi_level": {"−1.5 to 0 eV": 0.54, "−0.3 to 0 eV": 0.53, "0 to 0.3 eV": 0.45, "0 to 1.5 eV": 0.74}, "shares_at_the_fermi_level_percent": {"Y 4d": 44, "In 5p": 34, "Ca 3d": 15, "In 5s": 4, "the rest": 3}, "states_at_the_fermi_level_per_eV_per_atom_of_its_element": {"Ca 3d": 0.28, "Y 4d": 0.84, "In 5s": 0.036, "In 5p": 0.32}}, "ground_state": {"method": "r²SCAN", "program": "our DFT code", "energy_above_hull_meV_per_atom": 9, "magnetic_order": "none"}, "notes_on_the_results": {"notes": ["Within 1.5 eV of the Fermi level the density of states, per eV and atom and averaged over about 0.1 eV, is highest (1.43) at +1.40 eV. Within 1.5 eV of the Fermi level it is lowest (0.39) at +0.60 eV.", "The remaining notes are on the crystal's structure and ground state.", "Learned potentials relaxed some other structures of this formula and put them higher, and DFT didn't calculate them, so one may still be lower."]}, "run_times": {"this_property": ["Our DFT code, r²SCAN single point with density of states, 2 runs (4 atoms, 500 k-points, 2,601-point k-mesh for the density of states): 21 to 22 s each on 4 vCPUs (AMD EPYC).", "Of these, the runs added for the analysis of the shells (methods run: r²SCAN) used 84 vCPU-seconds.", "Of these, the runs added for the analysis of the Fermi level (methods run: r²SCAN) used 88 vCPU-seconds.", "A calculation may also rest on runs that weren't added for it."]}}